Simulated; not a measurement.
{"material": "P6/mmm YSi₂(10-11) on P4/mmm NbIr(100)", "family": "joints between two conductors", "design": {"substrate": "NbIr", "film": "YSi2 P6/mmm", "fit": 1}, "method": "One abrupt interface between two stoichiometric slabs in vacuum, at 0 K, with the film strained to the substrate. Indices are on the axes of each space group's standard setting. Each crystal was relaxed beforehand in r²SCAN+rVV10 in VASP. The learned potential PET-MAD ranked its faces and endings, and with D3 chose the arrangement, and but for magnetic metals and some other magnets set the film's thinning and inner displacements and each slab's far face, which DFT holds as they are. r²SCAN+rVV10 in our DFT code (PAW, 480 eV, dipole correction) relaxed up to 6 Å on each side of the interface, and the same atoms of each slab alone, for up to three pairs of endings. The values are those of the pair with the highest work of separation less the cost of its two cuts, which is the potential's less what the bare slabs gain in DFT.", "check_against_measurements": {"summary": "The works were compared with published values for 30 pairs. The 6 pairs of solid elements, whose values rest on estimated surface energies, were 0.27 J/m² off (root mean square), but the 24 of a metal on a carbide, nitride or boride, mostly measured as liquid drops and then raised by 28% (the median by which the solid metals' calculated surface energies exceed their liquids' measured surface tensions), were 1.3 J/m² too high on average, and their differences hardly beat predicting none (1.15 against 1.26 J/m²). The work functions of 41 faces, nearly all of elements, were 0.31 eV off, and 0.11 eV too low on average. Works between other compounds, and the distance, are unchecked. About a fifth of the library was added after this comparison: most of its magnets, ordered alloys and semimetals, every crystal of over 24 atoms, and those with Pr, Nd or a noble gas.", "properties": {"work of separation": {"bar": "missed, with an error in a change of 1.18 J/m², against a bar of 0.45 and 1.44 for predicting no change", "least_change_taken_as_resolved": "1.45 J/m²"}, "contact potential": {"bar": "missed, with an error in a change of 0.41 eV, against a bar of 0.30 and 0.82 for predicting no change", "least_change_taken_as_resolved": "0.45 eV"}}}, "warnings": ["Nothing tests how far the two crystals would react in time, or whether this interface could be grown. Other faces, endings or oxygen contents can give very different values."], "substrate": {"formula": "NbIr", "space_group": "P4/mmm", "lattice_lengths_A": [2.853, 2.853, 3.857], "face": "(100)", "cells_in_the_ending": 1, "outer_planes_before_relaxing": "Ir, Nb at 1.4 Å, Ir at 2.9 Å", "on_the_relaxed_bare_face": "each element's outermost atom lies at a depth of 0.0 Å for Ir and 1.2 Å for Nb", "bare_work_function_eV": 4.47}, "film": {"formula": "YSi2", "space_group": "P6/mmm", "lattice_lengths_A": [4.067, 4.067, 3.975], "face": "(10-11)", "cells_in_the_ending": 1, "outer_planes_before_relaxing": "Si, Y at 0.4 Å, Si at 0.9 Å, Si at 2.6 Å", "on_the_relaxed_bare_face": "each element's outermost atom lies at a depth of 0.0 Å for Si and 0.7 Å for Y", "note": "The lattice lengths are the unstrained crystal's, and the bare levels the strained film's.", "bare_work_function_eV": 4.09}, "fit": "2 cells of YSi₂(10-11) on 4 of NbIr(100), with [11-2-3] along [010], in 44.0 Å² and 70 atoms; the film is strained by +1.7% and +0.2% in the plane and −0.5% along its normal", "values": {"work_of_separation_J_per_m2": 4.09, "shortest_distance_across_A": 2.34, "contact_potential_eV": -0.39}, "standard_errors": {}, "definitions": {"work_of_separation_J_per_m2": "The energy to part the interface into two relaxed slabs, with the film still strained.", "shortest_distance_across_A": "The shortest distance between an atom of the substrate and one of the film.", "contact_potential_eV": "The film's work function less the substrate's, on the bare faces that join."}, "search": ["the learned potential PET-MAD, with D3's dispersion, relaxed 32 placings of 2 pairs of endings, and has a work of separation of 4.45 J/m² for this one", "NbIr ends, before relaxing and in one cell of its face, in Ir, Nb at 1.4 Å, Ir at 2.9 Å", "YSi₂ ends, before relaxing and in one cell of its face, in Si, Y at 0.4 Å, Si at 0.9 Å, Si at 2.6 Å", "NbIr's (100) is (110) on the fcc-like axes that are often used for it"], "other_endings": ["in the same DFT with NbIr ending in Nb, Ir at 1.4 Å, Nb at 2.9 Å, which ranks 0.75 J/m² behind: contact potential +0.31 eV and work of separation 3.33 J/m², with a bare work function of 3.78 eV for NbIr and Si–Ir nearest across (its joined cell's furthest atom, of Si, moved 1.33 Å; less sure, for a rearranged joined cell and the start of a reaction or of mixing)"], "bonding": "shortest distance across 2.34 Å (Si–Ir, the film's atom first); contacts within 1.17 times their covalent radii and 0.7 Å of both atoms' shortest: Si–Ir 20.4 per nm² at 2.34–2.74 Å, Y–Ir 6.8 per nm² at 2.72–2.91 Å, Si–Nb 6.8 per nm² at 2.78–2.96 Å", "structure": {"cell_A": [[-5.706, 0.0, 0.0], [-2.853, -7.714, 0.0], [0.0, 0.0, 40.32]], "symbols": "Nb Ir Nb Ir Nb Ir Nb Ir Nb Ir Nb Ir Nb Ir Nb Ir Nb Ir Nb Ir Nb Ir Nb Ir Nb Ir Nb Ir Nb Ir Nb Ir Nb Ir Nb Ir Nb Ir Nb Ir Si Y Si Si Y Si Si Y Si Si Y Si Si Y Si Si Y Si Si Y Si Si Y Si Si Y Si Si Y Si", "substrate_atoms": 40, "positions_from_the_learned_potential_A": [[-5.71, -3.85, 7.36], [-4.28, -1.93, 8.55], [-5.71, -3.86, 10.08], [-4.28, -1.93, 11.49], [-5.71, -3.86, 12.91], [-4.28, -1.93, 14.34], [-5.71, -3.86, 15.73], [-4.28, -1.84, 17.21], [-5.71, -3.83, 18.49], [-4.24, -2.19, 20.01], [-2.85, -3.85, 7.36], [-1.43, -1.93, 8.55], [-2.85, -3.86, 10.08], [-1.43, -1.93, 11.49], [-2.85, -3.86, 12.91], [-1.43, -1.93, 14.34], [-2.85, -3.86, 15.71], [-1.42, -1.83, 17.23], [-2.79, -3.86, 18.43], [-1.49, -2.07, 20.09], [-5.71, -7.71, 7.36], [-4.28, -5.79, 8.55], [-5.71, -7.71, 10.08], [-4.28, -5.79, 11.49], [-2.85, 0.0, 12.91], [-4.28, -5.79, 14.34], [-2.85, -0.0, 15.77], [-4.28, -5.88, 17.2], [-2.84, -0.01, 18.88], [-4.27, -5.42, 19.98], [-2.85, -7.71, 7.36], [-7.13, -5.79, 8.55], [-2.85, -7.71, 10.08], [-7.13, -5.79, 11.49], [0.0, 0.0, 12.91], [-7.13, -5.79, 14.34], [-8.55, -7.71, 15.78], [-7.12, -5.9, 17.26], [-2.88, -7.7, 18.9], [-7.03, -5.67, 20.18], [-2.63, -6.45, 32.96], [-5.61, -7.59, 32.28], [-5.63, -0.99, 32.18], [-5.47, -5.35, 30.22], [-2.67, -6.48, 29.81], [-5.52, -7.57, 29.38], [-4.14, -0.46, 27.65], [-5.58, -5.42, 27.22], [-2.74, -6.52, 26.78], [-4.22, -7.17, 25.1], [-4.22, -0.53, 24.52], [-5.62, -5.49, 24.24], [-7.23, -5.93, 22.6], [-5.63, -3.42, 22.13], [-4.42, -0.2, 21.26], [-4.06, -2.59, 32.96], [-7.03, -3.73, 32.28], [-4.21, -4.85, 32.18], [-1.19, -1.49, 30.22], [-4.09, -2.63, 29.81], [-6.94, -3.71, 29.38], [-2.72, -4.32, 27.65], [-1.3, -1.57, 27.22], [-4.16, -2.67, 26.78], [-5.65, -3.25, 25.09], [-2.81, -4.26, 24.57], [-1.38, -1.63, 24.16], [-2.87, -1.97, 22.17], [-4.27, -7.13, 22.11], [-2.82, -4.14, 21.28]], "relaxed_positions_A": [[-5.71, -3.85, 7.36], [-4.28, -1.93, 8.55], [-5.71, -3.86, 10.08], [-4.28, -1.93, 11.49], [-5.71, -3.86, 12.91], [-4.28, -1.93, 14.34], [-5.7, -3.86, 15.73], [-4.27, -1.83, 17.19], [-5.71, -3.83, 18.45], [-4.25, -2.15, 19.95], [-2.85, -3.85, 7.36], [-1.43, -1.93, 8.55], [-2.85, -3.86, 10.08], [-1.43, -1.93, 11.49], [-2.85, -3.86, 12.91], [-1.43, -1.93, 14.34], [-2.85, -3.86, 15.71], [-1.41, -1.84, 17.2], [-2.8, -3.87, 18.4], [-1.48, -2.07, 20.04], [-5.71, -7.71, 7.36], [-4.28, -5.79, 8.55], [-5.71, -7.71, 10.08], [-4.28, -5.79, 11.49], [-2.85, 0.0, 12.91], [-4.28, -5.79, 14.34], [-2.85, -0.01, 15.73], [-4.28, -5.89, 17.19], [-2.82, -0.0, 18.83], [-4.27, -5.47, 19.95], [-2.85, -7.71, 7.36], [-7.13, -5.79, 8.55], [-2.85, -7.71, 10.08], [-7.13, -5.79, 11.49], [0.0, 0.0, 12.91], [-7.13, -5.79, 14.34], [-8.55, -7.71, 15.76], [-7.12, -5.89, 17.24], [-2.87, -7.7, 18.88], [-7.0, -5.7, 20.18], [-2.75, -6.47, 32.97], [-5.73, -7.6, 32.29], [-5.75, -1.01, 32.19], [-5.59, -5.37, 30.23], [-2.79, -6.5, 29.82], [-5.64, -7.59, 29.39], [-4.26, -0.48, 27.66], [-5.7, -5.44, 27.23], [-2.86, -6.54, 26.79], [-4.29, -7.19, 25.08], [-4.29, -0.49, 24.58], [-5.65, -5.47, 24.25], [-7.23, -5.91, 22.58], [-5.61, -3.38, 22.11], [-4.41, -0.21, 21.32], [-4.18, -2.61, 32.97], [-7.15, -3.75, 32.29], [-4.33, -4.86, 32.19], [-1.31, -1.51, 30.23], [-4.22, -2.64, 29.82], [-7.06, -3.73, 29.39], [-2.84, -4.34, 27.66], [-1.42, -1.58, 27.23], [-4.28, -2.68, 26.79], [-5.68, -3.22, 25.04], [-2.85, -4.29, 24.62], [-1.44, -1.63, 24.14], [-2.84, -1.95, 22.1], [-4.26, -7.11, 22.13], [-2.82, -4.12, 21.2]], "largest_force_eV_per_A": 0.031}, "run_times": ["structure search with the learned potential PET-MAD and D3 (70 atoms): 119 s on 16 vCPUs (AMD EPYC).", "r²SCAN+rVV10 relaxation of a slab in our DFT code, 5 runs (30 to 70 atoms): 25 to 109 s each on 16 vCPUs (AMD EPYC, Intel Xeon).", "r²SCAN+rVV10 single point of a slab in our DFT code, 5 runs (30 to 70 atoms): 27 to 115 s each on 16 vCPUs (AMD EPYC, Intel Xeon)."]}